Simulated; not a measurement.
{"formula": "Y2SiAt2", "space_group": "R-3m", "property": "one free layer's structure and bands, and the energy to peel it off the crystal", "method": {"name": "r²SCAN+rVV10, with HSE06 for the gap that is marked so", "program": "dft", "known_error": "In our tests its exfoliation energies lay within the wide scatter of measurements for three crystals and 35% under the one measurement for a fourth, the gaps of 11 monolayers were on average a fifth narrower than tunnelling spectra give on a substrate (which itself narrows them), and the ionisation energies of three dichalcogenides were within 0.15 eV of the usual values on a substrate, so that with the narrow gaps their affinities came out 0.4 to 0.6 eV too large, while wide-gap BN's ionisation energy was 1.5 eV too small. Those tests were all without HSE06."}, "notes": ["The layer's other figures leave out spin–orbit coupling.", "The layer was relaxed with about 14 Å of vacuum between its images, keeping its symmetry, and wasn't tested for distortions or unstable vibrations. Its cell is converged to about 0.3% by its stress, with any steps made between relaxations in fixed cells.", "The space group and the ground state are the bulk crystal's, as are the sizes of the errors in the later notes, though their warnings about the method hold for the layer too.", "The remaining notes are on the crystal's structure and ground state.", "Nearly all the compounds of At from which the hull is built are copies of like elements' compounds, so a missing competing phase is likelier than usual.", "Spin–orbit coupling, left out unless a result names it, is strong in At. In our r²SCAN tests it raised four astatides' formation energies by 0.2 eV per At atom, lowered KAtF₄'s by as much, and narrowed the astatides' gaps by up to 0.9 eV.", "With spin–orbit coupling a gap in r²SCAN+rVV10 is usually too narrow, so it needn't be nearer the real one than the gap without."], "caution": "Some of these results are doubtful; see the notes after them.", "structure": {"free_layer": {"layer_group_in_its_standard_setting": "p-3m1", "cell": {"a": 4.244, "b": 4.244, "gamma": 120.0}, "columns": ["element", "x", "y", "height_Å"], "atoms": [["Y", 0.6667, 0.3333, -1.535], ["Y", 0.3333, 0.6667, 1.535], ["Si", 0.0, 0.0, 0.0], ["At", 0.3333, 0.6667, -3.652], ["At", 0.6667, 0.3333, 3.652]], "relaxed_in": "r²SCAN+rVV10"}, "bulk_crystal": {"cell": {"a": 4.244, "c": 32.411}, "sites": [["Y", "6c", 0, 0, 0.3807], ["Si", "3a", 0, 0, 0], ["At", "6c", 0, 0, 0.2207]], "relaxed_in": "r²SCAN+rVV10", "starting_structure": "a guess, made by putting other elements into another crystal's structure, with its cell estimated from like compounds, by learned potentials and a fit to DFT's volumes"}}, "values": {"exfoliation_energy_meV_per_Å2": 15.3, "exfoliation_energy_meV_per_atom": 48, "layer_band_gap_eV": 0.3, "layer_gap_is_direct": false, "layer_least_direct_gap_eV": 0.73, "layer_valence_top_at": "Γ", "layer_conduction_bottom_at": "M", "layer_band_gap_hse06_eV": 0.51, "layer_band_gap_with_spin_orbit_eV": 0.0, "layer_ionisation_energy_eV": 4.54, "layer_electron_affinity_eV": 4.24, "layer_magnetic_order": "none", "layer_thickness_between_outermost_nuclei_Å": 7.3, "layer_strain_when_freed_percent": 0.0, "layer_spacing_in_the_crystal_Å": 10.8, "shortest_contact_between_layers_Å": 4.27}, "ground_state": {"method": "r²SCAN+rVV10", "program": "dft", "energy_above_hull_meV_per_atom": 0, "magnetic_order": "none"}, "notes_on_the_results": {"notes": ["Where the edges lie is less sure than the gap, since other valleys may come close.", "In HSE06, by the DFT code, at the same positions and without spin–orbit coupling, the layer's gap is 0.51 eV, indirect by 0.48 eV. The crystal's gap in HSE06 is 0.46 eV.", "In the DFT code's r²SCAN+rVV10, the layer's gap is none, or under 0.05 eV, with spin–orbit coupling and 0.30 eV without. The coupling may have inverted the bands, which wasn't tested.", "The shortest contact between the crystal's layers is At–At, which may be partly a chemical bond, unlike those in the van der Waals crystals of our tests.", "The remaining notes are on the crystal's structure and ground state.", "In r²SCAN+rVV10, a gap as narrow as this crystal's is often half the real one, or less.", "Spin–orbit coupling takes the ground state's density of states at the Fermi level from 0.00 to 0.06 per eV per atom."]}, "run_times": {"this_property": ["r²SCAN+rVV10 single point, 7 runs (5 atoms): from 14 s (256 k-points) to 43 s (64 k-points, spin-polarised, cell with vacuum) on 4 vCPUs (Intel Xeon), summing to 2.9 min.", "r²SCAN+rVV10 single point (5 atoms, 256 k-points): 9 s on 16 vCPUs (AMD EPYC).", "r²SCAN+rVV10 relaxation in a fixed cell (5 atoms, 64 k-points, cell with vacuum, 2 steps): 23 s on 4 vCPUs (Intel Xeon).", "r²SCAN+rVV10 single point with band energies, 4 runs (5 atoms, 64 k-points, cell with vacuum): from 21 s (bands at 71 k-points) to 24 s (bands at 33 k-points) on 4 vCPUs (Intel Xeon), summing to 92 s.", "HSE06 single point with band energies, 4 runs (5 atoms): from 30 s (100 k-points, bands at 1 k-point) to 61 s (98 k-points, bands at 7 k-points, cell with vacuum) on 16 vCPUs (AMD EPYC), summing to 2.7 min.", "r²SCAN+rVV10+SOC single point with band energies (5 atoms, 36 k-points, bands at 10 k-points, cell with vacuum): 20 s on 16 vCPUs (AMD EPYC).", "Together these used 70 vCPU-minutes."]}}